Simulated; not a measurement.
{"formula": "K3Sr2NpS6", "space_group": "C2/m", "property": "electric field gradients and quadrupole couplings", "method": {"name": "r²SCAN+rVV10", "program": "dft", "known_error": "In our tests on 74 crystals, none a known magnet or with a U, 83 quadrupole couplings lay typically 10% from the measured ones, but small ones can be far off, and in four salts with nearly degenerate d orbitals Fe's Mössbauer splittings were mostly 1.6 to 3 times too large."}, "notes": ["The gradients are for atoms at rest. Vzz is the tensor's principal value of largest size. A coupling is the size of eQVzz/h, for the isotope's tabulated quadrupole moment Q (Stone, IAEA, INDC(NDS)-0833, 2021). A site's number counts its element's sites in the structure's order.", "Spin–orbit coupling is left out, which can move the gradients at and beside Np. In our tests it moved some heavy elements' by next to nothing, and Bi's in Bi₂Se₃ by over half.", "The gradients are those of the magnetic state, whose order, uneven filling of the orbitals or slight distortion can give a site a gradient or an asymmetry that the structure's symmetry forbids. Where it makes a site's atoms differ, the largest is given. An NQR line leaves out the hyperfine field of that order, which would split it.", "The remaining notes are on the crystal's structure and ground state.", "A partly filled 5f shell has several states in r²SCAN, and a calculation can end in one that is up to 0.1 eV per atom above the lowest, with another gap and another ranking of the magnetic orders.", "The ground state's moments on neptunium are the spins alone, without the orbital moments that spin–orbit coupling brings. The real moments on neptunium, and their order, may be quite different, or they may vanish.", "r²SCAN puts the filled 5f levels of neptunium too high and the empty ones too low, so the real gap may be much wider than r²SCAN's.", "r²SCAN+rVV10 can choose the wrong magnetic order, or give one to a crystal that really has none."], "values": {"sites": {"K1": {"Vzz_1e21_V_per_m2": -2.47, "asymmetry": 0.77, "Vzz_axis": "at 37° to its shortest bond (to S)", "isotope": "39K", "quadrupole_coupling_size_MHz": 3.6, "highest_NQR_line_MHz": 1.97}, "K2": {"Vzz_1e21_V_per_m2": -1.66, "asymmetry": 0.08, "Vzz_axis": "at 25° to its shortest bond (to S)", "isotope": "39K", "quadrupole_coupling_size_MHz": 2.42, "highest_NQR_line_MHz": 1.21}, "Sr": {"Vzz_1e21_V_per_m2": 3.08, "asymmetry": 0.07, "isotope": "87Sr", "quadrupole_coupling_size_MHz": 22.7, "highest_NQR_line_MHz": 3.79}, "Np": {"Vzz_1e21_V_per_m2": null}, "S1": {"Vzz_1e21_V_per_m2": 2.53, "asymmetry": 0.06, "isotope": "33S", "quadrupole_coupling_size_MHz": 4.24, "highest_NQR_line_MHz": 2.12}, "S2": {"Vzz_1e21_V_per_m2": 2.38, "asymmetry": 0.09, "isotope": "33S", "quadrupole_coupling_size_MHz": 4.0, "highest_NQR_line_MHz": 2.0}}}, "structure": {"cell": {"a": 7.274, "b": 12.593, "c": 7.646, "beta": 108.59}, "sites": [["K", "2a", 0, 0, 0], ["K", "4g", 0, 0.3275, 0], ["Sr", "4h", 0, 0.1666, 0.5], ["Np", "2d", 0, 0.5, 0.5], ["S", "4i", 0.2733, 0, 0.7091], ["S", "8j", 0.2202, 0.3501, 0.7101]], "relaxed_in": "r²SCAN+rVV10", "starting_structure": "a calculated one from the Alexandria database"}, "ground_state": {"method": "r²SCAN+rVV10", "program": "dft", "energy_above_hull_meV_per_atom": 18, "magnetic_order": "antiferromagnetic"}, "notes_on_the_results": {"notes": ["In 10²¹ V/m², Vzz comes out as +8.69 (asymmetry 0.01) at Np. That isn't given as a value, since the f shell may be partly filled, and this calculation can't be relied on for which of its orbitals are filled."]}, "run_times": {"this_property": ["r²SCAN+rVV10 single point with electric field gradients (24 atoms, 96 k-points, spin-polarised): 2.0 min on 16 vCPUs (Intel Xeon)."]}}